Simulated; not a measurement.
{"formula": "V3Mn4Al", "space_group": "Pmmm", "property": "Bader charges", "method": {"name": "r²SCAN, with Bader's analysis of the density", "program": "our DFT code", "known_error": "In our tests on over 100 crystals, our DFT code's and VASP's mean charges of an element differed by 0.01 e in the median, and by about 0.3 e at most, in perchlorates, where our DFT code's match a calculation with all the electrons."}, "notes": ["Sites are numbered by element in the order of the structure's list, and are given only where an element's atoms differ by 0.05 e or more.", "A Bader charge is not an oxidation state: in a salt it's usually smaller, and in an alloy it also counts how the atoms share the space.", "Our own script averages the atoms' charges, and gives any maximum of the density on a bond between two like atoms of a non-metal or metalloid to those atoms.", "Electrons between the atoms, as in an electride, count as an atom's unless the density has a maximum there.", "The remaining notes are on the crystal's structure and ground state.", "r²SCAN can give a metal moments that are too large, or that the real one lacks, and can choose the wrong order.", "r²SCAN's large moments on V made several metals' volumes over 5% too large in our tests."], "structure": {"cell": {"a": 3.02, "b": 4.239, "c": 8.474}, "sites": [["V", "1a", 0, 0, 0], ["V", "2r", 0, 0.5, 0.2563], ["Mn", "1f", 0.5, 0.5, 0], ["Mn", "1h", 0.5, 0.5, 0.5], ["Mn", "2s", 0.5, 0, 0.2456], ["Al", "1c", 0, 0, 0.5]], "relaxed_in": "r²SCAN", "starting_structure": "a calculated one from the Alexandria database"}, "values": {"mean_charges_e": {"V": 0.57, "Mn": -0.56, "Al": 0.53}, "charges_of_unlike_sites_e": {"Mn1": -0.5, "Mn2": -0.64, "Mn3": -0.55}, "mean_basin_volumes_Å3": {"V": 11.9, "Mn": 15.3, "Al": 11.6}}, "ground_state": {"method": "r²SCAN", "program": "our DFT code", "energy_above_hull_meV_per_atom": 8, "magnetic_order": "ferrimagnetic"}, "run_times": {"this_property": ["Our DFT code, r²SCAN single point with Bader charges (8 atoms, 800 k-points, spin-polarised): 37 s on 16 vCPUs (AMD EPYC)."]}}